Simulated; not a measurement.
{"formula": "NdZn2", "space_group": "Imma", "property": "relaxed structure and formation energy", "method": {"name": "r²SCAN", "program": "our DFT code", "known_error": "On compounds of trivalent lanthanides with 4f in the core in our tests, it missed measured volumes by 1.5% and five formation enthalpies by 0.1 eV per atom on average. Its competing phases and elements may have used one too. Put on one zero, their energies agreed within 0.13 meV per atom in nine of ten, but about one magnetic run in fifty ended in another state."}, "notes": ["A learned potential took the relaxation's first steps, and DFT finished it. No distortion of lower symmetry was looked for, except any that an order of spins or orbitals brings, so the crystal may be unstable against one.", "The hull is built from a list of measured and predicted phases of these elements, in the same method. Most of those were relaxed by a learned potential and then loosely by DFT, which in a few left the potential's cell as it was.", "The states at the Fermi level are averaged over about 0.1 eV.", "The formation energy is relative to double hcp Nd and hcp Zn.", "Nd is calculated as trivalent, with its 4f electrons held in the core, so their moment and levels are left out. Its PAW file is pslibrary's, regenerated with an added f projector that was set by agreement with VASP.", "Holding 4f in the core leaves false steps in formation energy from one lanthanide to the next. The energy above the hull mostly cancels these steps. A frozen 4f shell overstates the lanthanides' contraction. In our r²SCAN tests against measured cells, insulators' volumes were typically 2% too large with Pr or Nd and 1 to 2% too small with Dy to Tm, against 0.5% too large with Y, La or Lu."], "structure": {"cell": {"a": 4.572, "b": 7.437, "c": 7.453}, "sites": [["Nd", "4e", 0, 0.25, 0.0383], ["Zn", "8h", 0, 0.0561, 0.665]], "relaxed_in": "r²SCAN", "before_relaxation": {"source": "a measured one from the Crystallography Open Database", "space_group": "Imma", "cell": {"a": 4.597, "b": 7.408, "c": 7.555}, "sites": [["Nd", "4e", 0, 0.25, 0.047], ["Zn", "8h", 0, 0.051, 0.659]]}}, "values": {"formation_energy_eV_per_atom": -0.409, "energy_above_hull_meV_per_atom": 0, "band_gap_eV": 0.0, "states_at_fermi_level_per_eV_per_atom": 0.82, "unenhanced_sommerfeld_coefficient_mJ_per_K2_per_mol_of_atoms": 1.94, "density_g_per_cm3": 7.21, "volume_Å3_per_atom": 21.12, "magnetic_order_without_4f_moments": "none", "dimensions_of_bonding": 3, "is_polar": false, "nearest_neighbours_Å": {"Zn–Zn": 2.6, "Nd–Zn": 3.1}, "neighbours": {"Nd": "12 Zn at 3.10 to 3.36 Å and 4 Nd (2 at 3.76 and 2 at 3.90 Å)", "Zn": "4 Zn (1 at 2.60, 2 at 2.61 and 1 at 2.88 Å) and 6 Nd at 3.10 to 3.36 Å"}, "lowest_mixture_of_other_formulas": [{"formula": "NdZn3", "space_group": "Pnma", "share_of_atoms": 0.667, "formation_energy_eV_per_atom": -0.379, "structure_is_from": "the Materials Project"}, {"formula": "NdZn", "space_group": "Pm-3m", "share_of_atoms": 0.333, "formation_energy_eV_per_atom": -0.337, "structure_is_from": "the Materials Project"}], "energy_above_that_mixture_meV_per_atom": -44}, "measured": ["Measured at an unlisted temperature: a = 4.597 Å, b = 7.408 Å and c = 7.555 Å (Debray and Sougi, Journal of Chemical Physics 58, 1783, 1973; COD 1523449). The relaxed volume is 1.5% smaller. In the measured cell, the relaxed fractional coordinates put every atom within 0.07 Å of its measured place.", "Measured: volume 21.44 Å³/atom (diffraction)."], "notes_on_the_results": {"notes": ["Learned potentials relaxed some other structures of this formula and put them higher, and DFT didn't calculate them, so one may still be lower. The nearest are in space groups P6/mmm and Fd-3m, and are estimated to lie about 15 and 65 meV per atom higher.", "The relaxed crystal is itself among the listed phases, one from the Materials Project, and the Materials Project or the COD lists a sample in its space group.", "No lower state came from starting with parallel or opposed spins."]}, "run_times": {"relaxation_and_ground_state": ["Our DFT code, r²SCAN single point, 9 runs: from 8 s (6 atoms, 256 k-points, light settings) to 20 s (6 atoms, 256 k-points, spin-polarised, light settings) on 4 vCPUs (AMD EPYC), summing to 1.9 min.", "Our DFT code, r²SCAN single point, 2 runs (12 atoms, 128 k-points, spin-polarised, light settings): 8 to 9 s each on 16 vCPUs (AMD EPYC).", "Our DFT code, r²SCAN relaxation (6 atoms, 320 k-points, 5 steps): 12 s on 4 vCPUs (AMD EPYC).", "Our DFT code, r²SCAN relaxation (6 atoms, 768 k-points, 5 steps): 11 s on 16 vCPUs (AMD EPYC).", "Our DFT code, r²SCAN single point with band energies (6 atoms, 360 k-points, bands at 317 k-points): 6 s on 16 vCPUs (AMD EPYC).", "Together these used 18 vCPU-minutes."]}}